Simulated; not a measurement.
{"formula": "Cs3CrBr6", "space_group": "P2_1/c", "property": "relaxed structure and formation energy", "method": {"name": "r²SCAN+U+rVV10 (U = 1 eV on Cr)", "program": "dft", "known_error": "On oxides and halides with a U in our tests, it missed measured formation enthalpies by 0.03 eV per atom and volumes by 2% on average. Its competing phases and elements may have used any of our builds. Put on one zero, their energies agreed within 0.13 meV per atom in nine of ten, but about one magnetic run in fifty ended in another state."}, "notes": ["A learned potential took the relaxation's first steps, and DFT finished it. No distortion of lower symmetry was looked for, except any that an order of spins or orbitals brings, so the crystal may be unstable against one.", "The hull is built from a list of measured and predicted phases of these elements, in the same method. Most of those were relaxed by a learned potential and then loosely by DFT, which in a few left the potential's cell as it was.", "The energies of the metals with a U, and of O₂, F₂ and Cl₂, each have a shift that is fitted to measured formation enthalpies.", "A label such as Cs1 counts that element's sites, in the structure's order.", "The formation energy is relative to bcc Cs, Cr's fitted energy and solid Br₂.", "Our list of phases has no other structure of this formula, so none was compared.", "In our tests on five chlorides and bromides, the gap in r²SCAN with a U was up to 1.5 eV too narrow.", "r²SCAN+U+rVV10 can choose the wrong magnetic order, or give one to a crystal that really has none."], "caution": "Some of these results are doubtful; see the notes after them.", "structure": {"cell": {"a": 7.781, "b": 8.489, "c": 14.015, "beta": 123.82}, "sites": [["Cs", "2a", 0, 0, 0], ["Cs", "4e", 0.2817, 0.0691, 0.7542], ["Cr", "2d", 0.5, 0, 0.5], ["Br", "4e", 0.2217, 0.0164, 0.2882], ["Br", "4e", 0.2548, 0.6525, 0.0301], ["Br", "4e", 0.3816, 0.2423, 0.0362]], "relaxed_in": "r²SCAN+U+rVV10 (U = 1 eV on Cr)", "before_relaxation": {"source": "a calculated one from the Alexandria database", "space_group": "P2_1/c", "cell": {"a": 8.312, "b": 8.422, "c": 14.272, "beta": 124.09}, "sites": [["Cs", "2a", 0, 0, 0], ["Cs", "4e", 0.2713, 0.0589, 0.7561], ["Cr", "2d", 0.5, 0, 0.5], ["Br", "4e", 0.214, 0.0132, 0.2941], ["Br", "4e", 0.2976, 0.6689, 0.0448], ["Br", "4e", 0.3807, 0.2489, 0.0428]]}}, "values": {"formation_energy_eV_per_atom": -1.625, "energy_above_hull_meV_per_atom": 56, "band_gap_eV": 2.39, "gap_is_direct": false, "least_direct_gap_eV": 2.45, "density_g_per_cm3": 4.02, "volume_Å3_per_atom": 38.45, "magnetic_order": "antiferromagnetic", "kind_of_order_is_decided_in_this_method": false, "net_moment_μB_per_formula_unit": 0.0, "dimensions_of_bonding": 3, "is_polar": false, "nearest_neighbours_Å": {"Cr–Br": 2.52, "Cs–Br": 3.4}, "neighbours": {"Cs1": "6 Br (2 at 3.40, 2 at 3.41 and 2 at 3.45 Å) [CsBr₆ octahedron, angles 84 to 96°]", "Cs2": "9 Br at 3.57 to 4.29 Å [1 more Br at 5.04 Å]", "Cr": "6 Br (2 at 2.52 and 4 at 2.53 Å) [CrBr₆ octahedron]", "Br1": "1 Cr at 2.52 Å and 4 Cs (3 at 3.40 to 3.69 and 1 at 4.29 Å)", "Br2": "1 Cr at 2.53 Å and 4 Cs at 3.45 to 3.95 Å", "Br3": "1 Cr at 2.53 Å and 4 Cs at 3.41 to 3.89 Å"}, "lowest_mixture_of_other_formulas": [{"formula": "Cs3Cr2Br9", "space_group": "P6_3/mmc", "share_of_atoms": 0.7, "formation_energy_eV_per_atom": -1.518, "structure_is_from": "the Materials Project"}, {"formula": "CsBr", "space_group": "Pm-3m", "share_of_atoms": 0.3, "formation_energy_eV_per_atom": -2.06, "structure_is_from": "the Materials Project"}], "energy_above_that_mixture_meV_per_atom": 56}, "notes_on_the_results": {"notes": ["The magnetic order is undecided, since the lowest states are too close to rank with confidence. The spins lie 7.8 Å or more apart and hardly couple, so they would be paramagnetic at all but the lowest temperatures.", "Occupations of the d shells' natural orbitals, out of 1 for each spin, with U = 1 eV on Cr: Cr, majority 0.99 × 3, 0.42, 0.41 and minority 0.25 × 2, 0.07 × 3.", "The band gap is indirect, from the zone-boundary point k = (0, 0.5, 0.5) to the zone-boundary point k = (0.5, 0.5, −0.5). The least direct gap lies at a point near k = (0.3, 0.33, −0.3). Here k is in the reciprocal axes of the conventional cell."]}, "run_times": {"relaxation_and_ground_state": ["The learned potential PET-OMat, first guess at the structure, which DFT may not use (20 atoms): 8 s on 4 vCPUs (AMD EPYC).", "r²SCAN+U+rVV10 single point, 7 runs (spin-polarised): from 7 s (20 atoms, 8 k-points, light settings) to 16 s (40 atoms, 9 k-points, light settings) on 16 vCPUs, summing to 81 s.", "r²SCAN+U+rVV10 single point, 2 runs (20 atoms, 8 k-points, light settings): 16 s and 16 s (spin-polarised) on 4 vCPUs (AMD EPYC).", "r²SCAN+U+rVV10 relaxation, 3 runs (20 atoms, spin-polarised): from 25 s to 44 s (both of those: 60 k-points, 2 steps) on 16 vCPUs (AMD EPYC), summing to 96 s.", "r²SCAN+U+rVV10 single point with band energies, 4 runs (20 atoms, 60 k-points, spin-polarised): from 32 s (bands at 9 k-points) to 1.7 min (bands at 85 k-points) on 16 vCPUs, summing to 4.1 min.", "Together these used 1.9 vCPU-hours."]}}